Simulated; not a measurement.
{"formula": "Pt3In2Sn", "space_group": "Cmcm", "property": "optical response and colour of a metal", "method": {"name": "r²SCAN", "program": "dft", "known_error": "In our tests on 21 metals, its reflectance near 633 nm missed the measured one by 4 percentage points in the median, but by 19 to 28 in copper, TiN and AuAl₂, and in an earlier test by 38 in VN."}, "notes": ["The spectrum is that of independent particles, without local fields or spin–orbit coupling. The free electrons' damping isn't calculated, but taken as 0.1 eV. The transitions between bands are smeared by 0.1 eV, and their lifetimes, which would smooth peaks and dips, are left out.", "A reflectance is a flat surface's at normal incidence, and the colour is that of its mirror reflection in daylight. They and ε are means over polarisations. The film is free-standing and has that mean ε, and the sunlight is AM1.5G. The sphere is far smaller than the wavelength, and a value for a range is a mean over photon energy. The dip is the lowest clear local minimum from 390 to 750 nm, and its place is only rough.", "The lowest plasmon is taken as the first energy at which ε₁ rises through zero with an ε₂ under 2, or under 5 if that zero is sharp. The strongest peak of energy loss can lie far higher. Over 8 eV ε₁ often grazes zero, so the plasmon can be many eV wide, and another zero could have counted. Its energy hasn't been tested against measurement."], "values": {"unscreened_plasma_energy_of_free_electrons_eV": 6.43, "least_unscreened_plasma_energy_over_polarisations_eV": 5.31, "polarisation_of_plasmon_and_onset": "along b", "lowest_plasmon_eV": 12.31, "interband_onset_eV": null, "reflectance_percent": {"450 nm": 44, "550 nm": 54, "633 nm": 62, "650 nm": 62}, "permittivity_at_633_nm": {"ε1": -7.4, "ε2": 12}, "dip_in_reflectance": {"wavelength_nm": 460, "reflectance_percent": 44}, "interband_ε2": {"0.5 eV": 40, "0.75 eV": 14, "1 eV": 10, "1.25 eV": 15, "1.5 eV": 18, "2 eV": 11, "3 eV": 11, "5 eV": 8.0}, "plasmonic_quality_−ε1/ε2_at_633_nm": 0.64, "colour_CIELAB": {"L*": 79, "a*": 3, "b*": 10, "C*": 10}, "sunlight_absorbed_by_an_opaque_piece_percent": 35, "daylight_through_a_10_nm_film_percent": 38, "width_of_hyperbolic_range_eV": 0.0, "absorption_of_a_small_sphere_in_water_um2_per_um3": {"400 to 700 nm": 19, "700 to 1350 nm": 6.6}, "mean_interband_ε2_from_800_to_2500_nm": 16}, "structure": {"cell": {"a": 12.384, "b": 7.095, "c": 5.541}, "sites": [["Pt", "4a", 0, 0, 0], ["Pt", "8e", 0.3386, 0, 0], ["In", "8g", 0.1697, 0.1627, 0.25], ["Sn", "4c", 0, 0.6712, 0.25]], "relaxed_in": "r²SCAN", "starting_structure": "a guess, made by putting other elements into another crystal's structure, and relaxing or resizing it with learned potentials"}, "ground_state": {"method": "r²SCAN", "program": "dft", "energy_above_hull_meV_per_atom": 0, "magnetic_order": "none"}, "notes_on_the_results": {"notes": ["The free electrons' plasma energy is 6.43 eV (6.8 along a, 7.0 along b and 5.3 along c). The plasmon is given for light polarised along b, where the crystal conducts best. That polarisation's ε₁ first rises through zero at 8.52 eV, but with an ε₂ of 2.8 that is too damped to count as a plasmon. With such a loss a zero counts only if its width is under a fifth of its energy, and this one's width is more than that energy. The lowest zero that is sharp, or has little loss, is the plasmon at 12.31 eV.", "Up to 8 eV, the mean ε₂ of the transitions between bands has a local peak of 19 at 1.4 eV. For light polarised along b, the ε₂ of the transitions between bands is already over 1 at 0.3 eV, the lowest energy that is looked at, so no onset is given. A clear window, in which it stays under 1 just above the plasmon, is looked for only where the plasmon lies under 5 eV.", "At 633 nm, by axis, ε is −14 + 11i along a, −14 + 12i along b and 5.5 + 11i along c. Depending on the polarisation, it reflects 73% along a, 74% along b and 39% along c, a contrast of 35 points.", "Between 0.5 and 5 eV, a small sphere of it in water absorbs with its most prominent peak at 1.45 eV, where its cross-section for each volume is 10 μm² per μm³ and ε is −2.3 + 6.4i for the polarisation that absorbs most. By 5 eV that cross-section has risen further, to 70. The sphere's plasmon needs ε₁ near −3.5 and a small ε₂.", "From 1.54 eV to 4.74 eV, ε₁ is negative for one polarisation and positive for another. But to count as hyperbolic it has to be larger in size than ε₂ in both, and no such range is 0.05 eV wide. Within that stretch it comes nearest at 1.76 eV, where ε is −18 + 14i along a, −19 + 16i along b and 6.0 + 8.1i along c."]}, "run_times": {"this_property": ["r²SCAN single point with independent-particle optics (12 atoms, 252 k-points, 126-point k-mesh for the optics, 197 bands, k·p interpolation between the k-points): 3.8 min on 4 vCPUs (AMD EPYC)."]}}